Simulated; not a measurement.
{"series": "Ions by the loss of OH from Hf(OH)X3, in the gas", "what_changes": "the ligand X", "about": "These values are gathered from the members' own records, and the series may have further members that aren't given here. A pair of members is compared in the methods that have both. The methods disagree on it if two put it in opposite orders, each by more than any stated margin, and it's otherwise too close to tell if one is within that margin. Signs are counted likewise. A percentage is null where the mean size is within the margin. Agreement between methods doesn't show that they're right.", "quantities": [{"quantity": "the threshold at 0 K of dissociative attachment, with the electron on what is lost, in eV", "methods_and_checks": ["A threshold is the least energy that an electron has to bring for the parts at rest, with no barrier or resonance calculated, and a negative one means that the step gives out energy. Single points in PySCF, in a triple-zeta basis with diffuse functions (quadruple zeta for CCSD(T)), on ωB97X-D3(BJ) structures, with a shared spin–orbit shift and, unless the value is vertical, zero-point energy. A member may never have been made. Each ion has the lowest form that any start reached. Other isomers weren't searched for, and may lie lower. Thresholds of attachment aren't checked against measurements."], "members": [{"member": "e⁻ + HfF3(OH) → HfF3 + OH⁻ (X = F)", "ωB97M-V": 4.1, "PBE0-D3(BJ)": 4.04, "r²SCAN-D4": 4.04, "B2GP-PLYP-D3(BJ)": 4.06, "CCSD(T)": 4.04}, {"member": "e⁻ + HfCl3(OH) → HfCl3 + OH⁻ (X = Cl)", "ωB97M-V": 4.08, "PBE0-D3(BJ)": 4.05, "r²SCAN-D4": 4.06, "B2GP-PLYP-D3(BJ)": 4.07, "CCSD(T)": 4.02}, {"member": "e⁻ + Hf(NMe2)3(OH) → Hf(NMe2)3 + OH⁻ (X = NMe2, dimethylamido)", "ωB97M-V": 4.14, "PBE0-D3(BJ)": 4.02, "r²SCAN-D4": 4.02, "B2GP-PLYP-D3(BJ)": 4.08}], "agreement": {"margin": 0.05, "all methods": {"on_each_member's_sign": {"agree": 3, "disagree": 0}, "on_each_pair's_order": {"agree": 0, "disagree": 0, "too_close_to_tell": 3}}, "PBE0-D3(BJ) against ωB97M-V": {"on_each_member's_sign": {"agree": 3, "disagree": 0}, "on_each_pair's_order": {"agree": 0, "disagree": 0, "too_close_to_tell": 3}, "mean_difference": -0.07, "mean_absolute_difference_as_percent_of_the_mean_size": 1.7, "mean_absolute_difference_in_changes_between_members_as_percent_of_their_mean_size": null}, "r²SCAN-D4 against ωB97M-V": {"on_each_member's_sign": {"agree": 3, "disagree": 0}, "on_each_pair's_order": {"agree": 0, "disagree": 0, "too_close_to_tell": 3}, "mean_difference": -0.0667, "mean_absolute_difference_as_percent_of_the_mean_size": 1.6, "mean_absolute_difference_in_changes_between_members_as_percent_of_their_mean_size": null}, "B2GP-PLYP-D3(BJ) against ωB97M-V": {"on_each_member's_sign": {"agree": 3, "disagree": 0}, "on_each_pair's_order": {"agree": 0, "disagree": 0, "too_close_to_tell": 3}, "mean_difference": -0.0367, "mean_absolute_difference_as_percent_of_the_mean_size": 0.9, "mean_absolute_difference_in_changes_between_members_as_percent_of_their_mean_size": null}, "CCSD(T) against ωB97M-V": {"on_each_member's_sign": {"agree": 2, "disagree": 0}, "on_each_pair's_order": {"agree": 0, "disagree": 0, "too_close_to_tell": 1}, "mean_difference": -0.06, "mean_absolute_difference_as_percent_of_the_mean_size": 1.5, "mean_absolute_difference_in_changes_between_members_as_percent_of_their_mean_size": null}}}, {"quantity": "the threshold at 0 K of dissociative ionisation, in eV", "methods_and_checks": ["A threshold is the least energy that an electron has to bring for the parts at rest, with no barrier or resonance calculated, and a negative one means that the step gives out energy. Single points in PySCF, in a triple-zeta basis with diffuse functions (quadruple zeta for CCSD(T)), on ωB97X-D3(BJ) structures, with a shared spin–orbit shift and, unless the value is vertical, zero-point energy. A member may never have been made. Each ion has the lowest form that any start reached. Other isomers weren't searched for, and may lie lower. The check that follows covers only the members that are marked as within it. On 16 measured thresholds of dissociative ionisation (of halomethanes, three hydrides and three carbonyls), ωB97M-V is off by a mean of 0.25 eV (2.1%), which passes the limit of 3% that was set beforehand, as do its trends."], "members": [{"member": "e⁻ + HfF3(OH) → HfF3⁺ + OH + 2 e⁻ (X = F)", "ωB97M-V": 13.8, "PBE0-D3(BJ)": 13.67, "r²SCAN-D4": 13.7, "B2GP-PLYP-D3(BJ)": 13.85, "CCSD(T)": 13.85}, {"member": "e⁻ + HfCl3(OH) → HfCl3⁺ + OH + 2 e⁻ (X = Cl)", "ωB97M-V": 13.56, "PBE0-D3(BJ)": 13.38, "r²SCAN-D4": 13.45, "B2GP-PLYP-D3(BJ)": 13.56, "CCSD(T)": 13.6}, {"member": "e⁻ + Hf(NMe2)3(OH) → Hf(NMe2)3⁺ + OH + 2 e⁻ (X = NMe2, dimethylamido)", "ωB97M-V": 11.07, "PBE0-D3(BJ)": 10.84, "r²SCAN-D4": 10.88, "B2GP-PLYP-D3(BJ)": 10.99}], "agreement": {"margin": 0.05, "all methods": {"on_each_member's_sign": {"agree": 3, "disagree": 0}, "on_each_pair's_order": {"agree": 3, "disagree": 0}}, "PBE0-D3(BJ) against ωB97M-V": {"on_each_member's_sign": {"agree": 3, "disagree": 0}, "on_each_pair's_order": {"agree": 3, "disagree": 0}, "mean_difference": -0.18, "mean_absolute_difference_as_percent_of_the_mean_size": 1.4, "mean_absolute_difference_in_changes_between_members_as_percent_of_their_mean_size": 3.7}, "r²SCAN-D4 against ωB97M-V": {"on_each_member's_sign": {"agree": 3, "disagree": 0}, "on_each_pair's_order": {"agree": 3, "disagree": 0}, "mean_difference": -0.133, "mean_absolute_difference_as_percent_of_the_mean_size": 1.0, "mean_absolute_difference_in_changes_between_members_as_percent_of_their_mean_size": 3.3}, "B2GP-PLYP-D3(BJ) against ωB97M-V": {"on_each_member's_sign": {"agree": 3, "disagree": 0}, "on_each_pair's_order": {"agree": 3, "disagree": 0}, "mean_difference": -0.01, "mean_absolute_difference_as_percent_of_the_mean_size": 0.3, "mean_absolute_difference_in_changes_between_members_as_percent_of_their_mean_size": 4.8}, "CCSD(T) against ωB97M-V": {"on_each_member's_sign": {"agree": 2, "disagree": 0}, "on_each_pair's_order": {"agree": 1, "disagree": 0}, "mean_difference": 0.045, "mean_absolute_difference_as_percent_of_the_mean_size": 0.3, "mean_absolute_difference_in_changes_between_members_as_percent_of_their_mean_size": 4.2}}}, {"quantity": "the threshold at 0 K of dissociative attachment, with the electron on what remains, in eV", "methods_and_checks": ["A threshold is the least energy that an electron has to bring for the parts at rest, with no barrier or resonance calculated, and a negative one means that the step gives out energy. Single points in PySCF, in a triple-zeta basis with diffuse functions (quadruple zeta for CCSD(T)), on ωB97X-D3(BJ) structures, with a shared spin–orbit shift and, unless the value is vertical, zero-point energy. A member may never have been made. Each ion has the lowest form that any start reached. Other isomers weren't searched for, and may lie lower. Thresholds of attachment aren't checked against measurements."], "members": [{"member": "e⁻ + HfF3(OH) → HfF3⁻ + OH (X = F)", "ωB97M-V": 4.56, "PBE0-D3(BJ)": 4.49, "r²SCAN-D4": 4.64, "B2GP-PLYP-D3(BJ)": 4.57, "CCSD(T)": 4.49}, {"member": "e⁻ + HfCl3(OH) → HfCl3⁻ + OH (X = Cl)", "ωB97M-V": 4.45, "PBE0-D3(BJ)": 4.43, "r²SCAN-D4": 4.57, "B2GP-PLYP-D3(BJ)": 4.48, "CCSD(T)": 4.36}, {"member": "e⁻ + Hf(NMe2)3(OH) → Hf(NMe2)3⁻ + OH (X = NMe2, dimethylamido)", "ωB97M-V": 5.73, "PBE0-D3(BJ)": 5.5, "r²SCAN-D4": 5.55, "B2GP-PLYP-D3(BJ)": 5.61}], "agreement": {"margin": 0.05, "all methods": {"on_each_member's_sign": {"agree": 3, "disagree": 0}, "on_each_pair's_order": {"agree": 3, "disagree": 0}}, "PBE0-D3(BJ) against ωB97M-V": {"on_each_member's_sign": {"agree": 3, "disagree": 0}, "on_each_pair's_order": {"agree": 3, "disagree": 0}, "mean_difference": -0.107, "mean_absolute_difference_as_percent_of_the_mean_size": 2.2, "mean_absolute_difference_in_changes_between_members_as_percent_of_their_mean_size": 16.4}, "r²SCAN-D4 against ωB97M-V": {"on_each_member's_sign": {"agree": 3, "disagree": 0}, "on_each_pair's_order": {"agree": 3, "disagree": 0}, "mean_difference": 0.00667, "mean_absolute_difference_as_percent_of_the_mean_size": 2.6, "mean_absolute_difference_in_changes_between_members_as_percent_of_their_mean_size": 23.4}, "B2GP-PLYP-D3(BJ) against ωB97M-V": {"on_each_member's_sign": {"agree": 3, "disagree": 0}, "on_each_pair's_order": {"agree": 3, "disagree": 0}, "mean_difference": -0.0267, "mean_absolute_difference_as_percent_of_the_mean_size": 1.1, "mean_absolute_difference_in_changes_between_members_as_percent_of_their_mean_size": 11.7}, "CCSD(T) against ωB97M-V": {"on_each_member's_sign": {"agree": 2, "disagree": 0}, "on_each_pair's_order": {"agree": 1, "disagree": 0}, "mean_difference": -0.08, "mean_absolute_difference_as_percent_of_the_mean_size": 1.8, "mean_absolute_difference_in_changes_between_members_as_percent_of_their_mean_size": 18.2}}}]}